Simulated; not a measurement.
{"formula": "Ba3SnTeS4", "space_group": "Cmcm", "property": "point defect", "of": {"defect": "S on Te's site"}, "method": {"name": "r²SCAN+rVV10 supercell at one k-point, searched from several starting structures in PBEsol, corrected for its size, and set against HSE06's band edges", "program": "VASP 6.6.1, with our DFT code for the band edges and the permittivity, and pydefect 0.10.1 for the correction"}, "notes": ["Charges from +2 to −2 were calculated, in a supercell of 54 atoms whose images lie 9.8 Å apart. There, at one mean-value k-point, away from Γ, VASP relaxed 15 defect structures with PBEsol, and then, with r²SCAN+rVV10, the best at each charge that the defect held. A relaxation stops, often at its first step in the second functional, once it is predicted to gain under 4 meV more in the first or 8 meV in the second, and that gain is counted. One that runs out of steps may have up to 50 meV left. The size correction (after Kumagai and Oba) uses a static permittivity of 13 to 27 by axis.", "The remaining notes are on the crystal's structure and ground state.", "The gap in r²SCAN+rVV10 is typically 20 to 30% too narrow, by our tests.", "With spin–orbit coupling a gap in r²SCAN+rVV10 is usually too narrow, so it needn't be nearer the real one than the gap without."], "caution": "Some of these results are doubtful; see the notes after them.", "structure": {"cell": {"a": 6.968, "b": 16.442, "c": 9.795}, "sites": [["Ba", "4c", 0, 0.0498, 0.25], ["Ba", "8f", 0, 0.3456, 0.0164], ["Sn", "4c", 0, 0.8162, 0.25], ["Te", "4c", 0, 0.504, 0.25], ["S", "8f", 0, 0.1068, 0.5475], ["S", "8g", 0.2264, 0.2313, 0.25]], "relaxed_in": "r²SCAN+rVV10", "starting_structure": "a calculated one from the Open Quantum Materials Database"}, "values": {"host_band_gap_eV": 2.76, "stable_charges": [0], "transition_levels": [], "formation_energy_with_fermi_level_at_valence_band_top_eV": {"0": 0.31, "-1": 3.29}, "formation_energy_with_fermi_level_in_mid_gap_eV": 0.31, "growth_for_these_energies": {"favours_the_defect": "most", "chemical_potentials_from_elements_at_0_K_eV": {"S": -0.62, "Te": 0.0}, "in_equilibrium_with": ["the phases into which the crystal would decompose, in its place", "solid BaS from the Materials Project", "solid Ba₇Sn₃S₁₃ from the Materials Project", "solid Ba₂SnTe₂S₂ (structure by analogy)"]}}, "ground_state": {"method": "r²SCAN+rVV10", "program": "our DFT code", "energy_above_hull_meV_per_atom": 10, "magnetic_order": "none"}, "notes_on_the_results": {"notes": ["Aligned by the mean electrostatic potential, HSE06's valence-band top lies 0.31 eV below r²SCAN+rVV10's, and its conduction-band bottom 0.21 eV above r²SCAN+rVV10's, whose gap is 2.23 eV with the supercell's settings. These values leave out spin–orbit coupling, which narrows the ground state's gap by 0.13 eV. Unless it is said below, a deep level stays put while those edges move, so its depth changes by that edge's shift.", "No negative state was found to be stable in the gap (though the crossing (0/−1) lies only 0.23 eV inside the conduction band).", "At a charge of 0, it has 6 Ba at 3.28 to 3.52 Å and 2 S at 4.15 Å, where Te had 6 Ba at 3.47 to 3.60 Å and 2 S at 4.19 Å. At a charge of +1 the defect has the localised hole. 64% of its orbital is on one Te, with 17% on one S nearby. The Te's 6 bonds to Ba, of 3.47 to 3.66 Å, lengthen by between 0.02 and 0.46 Å. The Te moves 0.23 Å relative to those neighbours. Farther out, two S at 4.41 to 4.45 Å move most, by 0.71 to 0.83 Å.", "These energies put the crystal 10 meV per atom above its competing phases of other formulas, which is within the functional's error, so it is taken as level with them, which narrows the chemical potentials' range or fixes them.", "The following capture's numbers are only for information, and aren't settled, since the energy of one of its two charges isn't. At a charge of +1 the defect can capture an electron from the conduction-band bottom, which frees 2.38 eV. The atoms then move, by 12.1 amu^½ Å in mass-weighted distance, and give 0.97 eV to phonons, so the emission peaks at 1.41 eV. Of that relaxation, 0.17 eV is the correction for the cell's size, mostly for the ions' polarisation beyond it. The motion and its forces are only those within the cell. By the forces that set off that motion, the phonons' mean energy is 14 meV, and so the Huang–Rhys factor is 67. That makes the band 0.28 eV wide at half its height in the cold, and 0.53 eV at 300 K. The two states' parabolas cross 0.51 eV up, which is the classical barrier to capture without light. Any error in HSE06's gap passes into these energies.", "A hole traps itself beside it by 0.38 eV, and in the perfect crystal by 0.34 eV, so the defect hardly binds it, and the energy and levels at a charge of +1 aren't counted.", "These numbers aren't settled, and are only for information. With the Fermi level at the valence-band top, the formation energy came out at −0.07 eV at a charge of +1 and 6.29 eV at −2. A localised carrier's energy is from an orbital of the distorted cell without it, and moves with its band edge from r²SCAN to HSE06. Counted from the valence-band top, the runs put the level (+1/0) at 0.38 eV.", "At a charge of −1, where it isn't stable, the last carriers may be the band's own, which only so small a cell holds near the defect. An electron that might trap itself beside it wasn't sought. Only the nearest neighbours are listed, so longer bonds may be left out. HSE06 often makes so wide a gap too narrow, by a few tenths of an eV or, in the widest, by over 2 eV, so levels may lie further from one edge or both than is given, and one just inside the true gap may be missed. The edges' error also passes into the formation energies of charged states, and of those with a shallow or localised carrier."], "on_the_method": {"known_error": "This sort of defect wasn't checked systematically, but donors' levels deeper than 0.1 eV were 0.4 eV from measured ones on average, and anion vacancies' 0.6 eV; formation energies were 0.5 eV off for Schottky and Frenkel pairs, nearly all in halides, and a like calculation of neutral oxygen vacancies was 0.8 eV off."}}, "run_times": {"this_property": ["Our DFT code, r²SCAN single point, 2 runs (18 atoms): 21 s (72 k-points) and 22 s (24 k-points) on 4 vCPUs (AMD EPYC).", "Our DFT code, r²SCAN single point with band energies (18 atoms, 24 k-points, bands at 49 k-points): 18 s on 16 vCPUs (AMD EPYC).", "Our DFT code, r²SCAN single point with band energies (18 atoms, 24 k-points, bands at 8 k-points): 21 s on 4 vCPUs (AMD EPYC).", "Our DFT code, HSE06 single point (18 atoms, 32 k-points): 1.9 min on 32 vCPUs (Intel Xeon).", "Our DFT code, r²SCAN single point with band energies (18 atoms, 45 k-points, bands at 4 k-points): 22 s on 4 vCPUs (Intel Xeon).", "Our DFT code, r²SCAN DFPT Γ-point phonons, permittivity and Born charges with their ground state (18 atoms, 36 k-points, further k-points of its own for the field's response): 56 s on 16 vCPUs (AMD EPYC).", "Our DFT code, r²SCAN DFPT Γ-point phonons with their ground state (18 atoms, 120 k-points): 73 s on 16 vCPUs (AMD EPYC).", "pydefect, finite-size charge corrections, 21 runs: 2 to 7 s each on 4 vCPUs (AMD EPYC), summing to 76 s.", "Its runs, timed or not, include those on the perfect crystal, and any on an element, but not those behind its hull of competing phases."]}}